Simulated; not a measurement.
{"formula": "Cs2Mg3F8", "space_group": "C2/m", "property": "orbital make-up of the electronic states", "method": {"name": "r²SCAN, with Löwdin's projections of the states", "program": "our DFT code", "known_error": "In our tests on 61 crystals, our DFT code and VASP agreed within 0.05 eV on a centre and 1 point on a share nine times in ten, but another choice of orbitals often changes a share by 10 to 60% of itself, and typically moves a centre by 0.1 eV, or by 0.3 for an early metal's d and 0.7 for a metal's p."}, "notes": ["Our DFT code projects the states on free atoms' orbitals, made orthogonal by Löwdin's method, and our own script averages over energy, so counts and shares are approximate.", "A shell's centre is the mean energy of the middle 80% of its filled states, over all its element's atoms, and its marks are the means around their 10% and 90% points. Its count includes its share of the bonds, so a formally empty shell has one too.", "What a shell has below the lowest energy that is counted, as in the 2s bands of N, O and F, is left out, so its count can be short.", "Energies are from the valence-band top, and states are counted down to −12 eV, or −17 for Cs 5p. A shell may have gaps between its marks, so its centre is a mean and needn't be a level. Weight in a distant band can pull a mark far out, and the centre too.", "The shares of the highest filled and the lowest empty state are means over any states that are degenerate with them. Those within 0.3 eV can differ, since a flatter band nearby can outweigh that state.", "The empty d shell of Cs isn't projected on, so the other atoms' shares take in part of that weight.", "These states are calculated without spin–orbit coupling, which would split Cs 5p.", "The remaining notes are on the crystal's structure and ground state.", "The gap of a halide in r²SCAN is typically 25 to 35% too narrow, by our tests."], "caution": "Some of these results are doubtful; see the notes after them.", "structure": {"cell": {"a": 13.899, "b": 6.264, "c": 5.337, "beta": 108.28}, "sites": [["Cs", "4i", 0.2745, 0, 0.8171], ["Mg", "2a", 0, 0, 0], ["Mg", "4h", 0, 0.2581, 0.5], ["F", "4i", 0.0781, 0, 0.3952], ["F", "4i", 0.4104, 0, 0.5202], ["F", "8j", 0.0771, 0.2158, 0.8748]], "relaxed_in": "r²SCAN", "starting_structure": "a calculated one from the Alexandria database"}, "values": {"filled_shells": {"Cs 5p": {"electrons_per_atom": 5.9, "centre_eV": -4.65, "lower_mark_eV": -5.2, "upper_mark_eV": -3.1}, "F 2p": {"electrons_per_atom": 5.8, "centre_eV": -1.23, "lower_mark_eV": -2.6, "upper_mark_eV": -0.3}}, "shares_within_0.3_eV_of_the_valence_band_top_percent": {"F 2p": 96, "the rest": 4}, "shares_within_0.3_eV_of_the_conduction_band_bottom_percent": {"F 2p": 1, "the rest": 99}, "shares_of_the_highest_filled_state_percent": {"F 2p": 95, "the rest": 5}, "shares_of_the_lowest_empty_state_percent": {"the rest": 100}}, "ground_state": {"method": "r²SCAN", "program": "our DFT code", "energy_above_hull_meV_per_atom": 46, "magnetic_order": "none"}, "notes_on_the_results": {"notes": ["The highest energy at which Cs 5p holds most of the states is −4.20 eV, and the next band begins 1.25 eV above that.", "The rest of the states lies in shells that aren't named, such as most elements' outer s, or in no orbital, as between the atoms. At the conduction-band bottom it is so large that the named shells are a poor description. Most metals' empty p shells aren't projected on, so their neighbours' counts and shares take in part of that weight."]}, "run_times": {"this_property": ["Our DFT code, r²SCAN single point with density of states (13 atoms, 5×5×5 k-mesh, 1,100-point k-mesh for the density of states): 16 s on 16 vCPUs (AMD EPYC)."]}}